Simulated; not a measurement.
{"formula": "PuPO", "space_group": "Cmcm", "property": "electric field gradients and quadrupole couplings", "method": {"name": "r²SCAN", "program": "dft", "known_error": "In our tests on 74 crystals, none a known magnet or with a U, 83 quadrupole couplings lay typically 10% from the measured ones, but small ones can be far off, and in four salts with nearly degenerate d orbitals Fe's Mössbauer splittings were mostly 1.6 to 3 times too large."}, "notes": ["The gradients are for atoms at rest. Vzz is the tensor's principal value of largest size. A coupling is the size of eQVzz/h, for the isotope's tabulated quadrupole moment Q (Stone, IAEA, INDC(NDS)-0833, 2021).", "Spin–orbit coupling is left out, which can move the gradients at and beside Pu. In our tests it moved some heavy elements' by next to nothing, and Bi's in Bi₂Se₃ by over half.", "The gradients are those of the magnetic state, whose order, uneven filling of the orbitals or slight distortion can give a site a gradient or an asymmetry that the structure's symmetry forbids. Where it makes a site's atoms differ, the largest is given. An NQR line leaves out the hyperfine field of that order, which would split it.", "The remaining notes are on the crystal's structure and ground state.", "A partly filled 5f shell has several states in r²SCAN, and a calculation can end in one that is up to 0.1 eV per atom above the lowest, with another gap and another ranking of the magnetic orders. In our tests, r²SCAN's volumes for metals with moments on plutonium ran from 6% too small to 10% too large.", "The ground state's moments on plutonium are the spins alone, without the orbital moments that spin–orbit coupling brings. The real moments on plutonium, and their order, may be quite different, and in many such metals they vanish.", "DFT can miss strong correlation in the 5f bands of plutonium, so the real states at the Fermi level may be quite different.", "Without a U, r²SCAN can turn an insulating oxide or halide with moments into a metal.", "r²SCAN can give a metal moments that are too large, or that the real one lacks, and can choose the wrong order."], "caution": "Some of these results are doubtful; see the notes after them.", "values": {"sites": {"Pu": {"Vzz_1e21_V_per_m2": null}, "P": {"Vzz_1e21_V_per_m2": 9.23, "asymmetry": 0.25}, "O": {"Vzz_1e21_V_per_m2": 0.44, "asymmetry": 0.25, "Vzz_axis": "at 58° to its shortest bond (to Pu)", "isotope": "17O", "quadrupole_coupling_size_MHz": 0.27, "highest_NQR_line_MHz": 0.08}}}, "structure": {"cell": {"a": 3.912, "b": 12.844, "c": 3.946}, "sites": [["Pu", "4c", 0, 0.1527, 0.25], ["P", "4c", 0, 0.4595, 0.25], ["O", "4c", 0, 0.7472, 0.25]], "relaxed_in": "r²SCAN", "starting_structure": "a calculated one from the Open Quantum Materials Database"}, "ground_state": {"method": "r²SCAN", "program": "dft", "energy_above_hull_meV_per_atom": 0, "magnetic_order": "ferromagnetic", "kind_of_order_is_decided_in_this_method": false}, "notes_on_the_results": {"notes": ["In 10²¹ V/m², Vzz comes out as −11.7 (asymmetry 0.60) at Pu. That isn't given as a value, since the f shell may be partly filled, and this calculation can't be relied on for which of its orbitals are filled.", "By Löwdin's projections, O's p orbital along the axis of Vzz holds 1.61 electrons, and the two across it 1.61 each on average. These counts move charge from anions to cations, so they compare only between sites with like neighbours, and to about 0.03 electron. In our tests an imbalance of under 0.2 electron followed the gradient poorly.", "At P, a coarser mesh of k-points may change the gradient by up to a quarter, or by 0.04 × 10²¹ V/m² where it is small.", "The remaining notes are on the crystal's structure and ground state.", "A distortion to a lower symmetry strains the crystal by up to 1.3% and shifts atoms by up to 0.02 Å, which is averaged out in the structure that is given."]}, "run_times": {"this_property": ["r²SCAN single point with electric field gradients, 2 runs (12 atoms, spin-polarised): 83 s (540 k-points) and 4.2 min (1,000 k-points) on 16 vCPUs.", "r²SCAN single point (12 atoms, 640 k-points, spin-polarised): 2.8 min on 16 vCPUs (Intel Xeon).", "Together these used 2.3 vCPU-hours."]}}